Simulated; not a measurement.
{"series": "ZrS₂ on one layer, parallel, on a common lattice", "what_changes": "the lower layer", "about": "These values are gathered from the members' own records, and the series may have further members that aren't given here. A pair of members is compared in the methods that have both. The methods disagree on it if two put it in opposite orders, each by more than any stated margin, and it's otherwise too close to tell if one is within that margin. Signs are counted likewise. A percentage is null where the mean size is within the margin. Agreement between methods doesn't show that they're right.", "quantities": [{"quantity": "the size of the change in the potential's step between the two hollow stackings, in mV", "methods_and_checks": ["Plane-wave PAW DFT in VASP, for free-standing layers with static nuclei, each in its method's own structure. Any values in HSE06 or the RPA are instead single points on the r²SCAN+rVV10 structures. Each layer's type of structure is assumed, and it may never have been made in that form. r²SCAN+rVV10's steps are 10% off measured ones in bilayers and 20% in thicker stacks, for BN and dichalcogenides. It puts MoS₂'s above those of WS₂, MoSe₂ and WSe₂, where the one study of all four puts it lowest. Barriers, binding energies and gaps weren't checked against measurements, and the one wall's width that was is 51% too large. "], "members": [{"member": "GaSe", "r²SCAN+rVV10": 50.8, "LDA": 95.5, "HSE06-D3(BJ)": 38.3}, {"member": "H-MoTe₂", "note": "In r²SCAN+rVV10, rev-vdW-DF2, rev-vdW-DF2 with spin–orbit coupling, optB86b-vdW and LDA a gap is under 0.15 eV, or closed. So small a gap is rough, since the k-mesh and the smearing can move it by a few hundredths of an eV or more. Its own record lists a doubt."}]}, {"quantity": "the barrier to sliding out of the lower hollow, in meV per cell"}, {"quantity": "the binding energy, in meV/Å²"}, {"quantity": "the spacing in the lower hollow, in Å", "methods_and_checks": ["Plane-wave PAW DFT in VASP, for free-standing layers with static nuclei, each in its method's own structure. Any values in HSE06 or the RPA are instead single points on the r²SCAN+rVV10 structures. Each layer's type of structure is assumed, and it may never have been made in that form. r²SCAN+rVV10's steps are 10% off measured ones in bilayers and 20% in thicker stacks, for BN and dichalcogenides. It puts MoS₂'s above those of WS₂, MoSe₂ and WSe₂, where the one study of all four puts it lowest. Barriers, binding energies and gaps weren't checked against measurements, and the one wall's width that was is 51% too large. "], "members": [{"member": "GaSe", "r²SCAN+rVV10": 3.152, "LDA": 2.929}, {"member": "H-MoTe₂", "note": "In r²SCAN+rVV10, rev-vdW-DF2, rev-vdW-DF2 with spin–orbit coupling, optB86b-vdW and LDA a gap is under 0.15 eV, or closed. So small a gap is rough, since the k-mesh and the smearing can move it by a few hundredths of an eV or more. Its own record lists a doubt.", "r²SCAN+rVV10": 3.237, "LDA": 2.953}], "agreement": {"margin": 0.005, "all methods": {"on_each_member's_sign": {"agree": 2, "disagree": 0}, "on_each_pair's_order": {"agree": 1, "disagree": 0}}, "LDA against r²SCAN+rVV10": {"on_each_member's_sign": {"agree": 2, "disagree": 0}, "on_each_pair's_order": {"agree": 1, "disagree": 0}, "mean_difference": -0.254, "mean_absolute_difference_as_percent_of_the_mean_size": 7.9, "mean_absolute_difference_in_changes_between_members_as_percent_of_their_mean_size": 71.8}}}, {"quantity": "the gap in the hollow that is lower in r²SCAN+rVV10, in eV", "methods_and_checks": ["Plane-wave PAW DFT in VASP, for free-standing layers with static nuclei, each in its method's own structure. Any values in HSE06 or the RPA are instead single points on the r²SCAN+rVV10 structures. Each layer's type of structure is assumed, and it may never have been made in that form. r²SCAN+rVV10's steps are 10% off measured ones in bilayers and 20% in thicker stacks, for BN and dichalcogenides. It puts MoS₂'s above those of WS₂, MoSe₂ and WSe₂, where the one study of all four puts it lowest. Barriers, binding energies and gaps weren't checked against measurements, and the one wall's width that was is 51% too large. "], "members": [{"member": "GaSe", "r²SCAN+rVV10": 0.826, "LDA": 0.516, "HSE06": 1.252}, {"member": "H-MoTe₂", "note": "In r²SCAN+rVV10, rev-vdW-DF2, rev-vdW-DF2 with spin–orbit coupling, optB86b-vdW and LDA a gap is under 0.15 eV, or closed. So small a gap is rough, since the k-mesh and the smearing can move it by a few hundredths of an eV or more. Its own record lists a doubt.", "r²SCAN+rVV10": -0.014, "LDA": -0.042, "HSE06": 0.167}], "agreement": {"margin": 0.02, "all methods": {"on_each_member's_sign": {"agree": 1, "disagree": 1}, "on_each_pair's_order": {"agree": 1, "disagree": 0}}, "LDA against r²SCAN+rVV10": {"on_each_member's_sign": {"agree": 1, "disagree": 0, "too_close_to_tell": 1}, "on_each_pair's_order": {"agree": 1, "disagree": 0}, "mean_difference": -0.169, "mean_absolute_difference_as_percent_of_the_mean_size": 40.2, "mean_absolute_difference_in_changes_between_members_as_percent_of_their_mean_size": 33.6}, "HSE06 against r²SCAN+rVV10": {"on_each_member's_sign": {"agree": 1, "disagree": 0, "too_close_to_tell": 1}, "on_each_pair's_order": {"agree": 1, "disagree": 0}, "mean_difference": 0.304, "mean_absolute_difference_as_percent_of_the_mean_size": 72.3, "mean_absolute_difference_in_changes_between_members_as_percent_of_their_mean_size": 29.2}}}]}